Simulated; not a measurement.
{"formula": "Na4BiNp3S8", "space_group": "R-3m", "property": "magnetic ground state among collinear orders", "method": {"name": "r²SCAN", "program": "dft", "known_error": "On compounds of Ce, Yb and the actinides in our tests, it told rightly whether a magnet has a net moment or is an antiferromagnet in 29 of 41, and gave moments to 30 of 43 that have no magnetic order."}, "notes": ["The moments are spins alone, and a site's is that within a sphere whose radius is about 0.4 of its atom's shortest bond.", "The values with spin–orbit coupling rest on a further run, with no atom moved and the spins started along c. All the others leave it out. A small change in an actinide's spin doesn't show that the coupling matters little.", "A partly filled 5f shell has several states in r²SCAN, and a calculation can end in one that is up to 0.1 eV per atom above the lowest, with another gap and another ranking of the magnetic orders.", "The moments on neptunium are the spins alone, without the orbital moment, which opposes the spin and is usually as large or larger. The real moments on neptunium, and their order, may be quite different, or they may vanish.", "r²SCAN puts the filled 5f levels of neptunium too high and the empty ones too low, so the real gap may be much wider than r²SCAN's.", "The ground state's two gaps alone don't show whether spin–orbit coupling has inverted the bands.", "With spin–orbit coupling a gap in r²SCAN is usually too narrow, unless the bands are inverted, so it needn't be nearer the real one than the gap without."], "caution": "Some of these results are doubtful; see the notes after them.", "values": {"magnetic_order": "ferromagnetic", "kind_of_order_is_decided_in_this_method": false, "net_moment_μB_per_formula_unit": 12.0, "magnetisation_T": 0.36, "site_moments_μB": {"Np": 3.67}, "with_spin_orbit": {"sizes_of_spin_moments_μB": {"Np": 3.52}, "net_spin_moment_μB_per_formula_unit": 11.61}, "without_it_on_the_same_k_points": {"sizes_of_spin_moments_μB": {"Np": 3.67}, "net_spin_moment_μB_per_formula_unit": 12.0}, "list_of_orders": [{"order": "spins opposed in none of the Np–Np pairs at 4.09 Å, all at 7.06 Å and none at 7.09 Å", "energy_meV_per_magnetic_atom": -1.0}, {"order": "parallel spins", "energy_meV_per_magnetic_atom": 0}, {"order": "spins opposed in 2/3 of the Np–Np pairs at 4.09 Å, 1/3 at 7.06 Å and 1/3 at 7.09 Å", "energy_meV_per_magnetic_atom": 2.4}, {"order": "spins opposed in 2/3 of the Np–Np pairs at 4.09 Å, 2/3 at 7.06 Å and 1/3 at 7.09 Å", "energy_meV_per_magnetic_atom": 2.5}]}, "structure": {"cell": {"a": 8.183, "c": 19.946}, "sites": [["Na", "3a", 0, 0, 0], ["Na", "9e", 0.5, 0, 0], ["Bi", "3b", 0, 0, 0.5], ["Np", "9d", 0.5, 0, 0.5], ["S", "6c", 0, 0, 0.2443], ["S", "18h", 0.1659, 0.8341, 0.0882]], "relaxed_in": "r²SCAN", "starting_structure": "a calculated one from the Alexandria database"}, "ground_state": {"method": "r²SCAN", "program": "dft", "energy_above_hull_meV_per_atom": 4}, "notes_on_the_results": {"notes": ["By their coarse meshes of k-points, the list's energies can be several meV off.", "The magnetic order is undecided, since the lowest states are too close to rank with confidence. One of them has opposed spins and no net moment, and the values are for another.", "This is the lowest state found from six collinear starts. The list's distances and energies, per Np, are from rougher runs with fewer k-points, on the structure relaxed from parallel spins. With the full k-points, and relaxed only where that promised a gain, the best other state lies 0.2 meV per Np higher. The gap depends on the order: in r²SCAN and on the same k-points, another state, with opposed spins and no net moment, has a gap that is 0.15 eV wider. In the rougher runs, an opposed order at +2.4 meV per Np has a gap in r²SCAN that is 0.51 eV wider than parallel spins'. The list leaves out further states, from +2.7 up."]}}